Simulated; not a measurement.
{"formula": "Bi2ZrO5", "space_group": "Pnma", "property": "refractive index and optical absorption", "method": {"name": "r²SCAN with spin–orbit coupling, by independent particles, with the shift that would give HSE06's gap without the coupling, and without excitons, local fields or phonons", "program": "dft", "known_error": "In our tests it missed 15 measured gaps of compounds of Tl, Pb or Bi by 0.4 eV on average, mostly too low, and eight refractive indices were 4% too high."}, "notes": ["Each transition is smeared by 0.1 eV, which limits how well an onset is placed.", "The remaining notes are on the crystal's structure and ground state.", "The gap in r²SCAN is typically 20 to 30% too narrow, by our tests.", "With spin–orbit coupling a gap in r²SCAN is usually too narrow, so it needn't be nearer the real one than the gap without."], "caution": "Some of these results are doubtful; see the notes after them.", "structure": {"cell": {"a": 9.943, "b": 6.845, "c": 6.28}, "sites": [["Bi", "8d", 0.1731, 0.0003, 0.0208], ["Zr", "4c", 0.4978, 0.25, 0.9387], ["O", "4c", 0.2069, 0.25, 0.6632], ["O", "4c", 0.314, 0.25, 0.1345], ["O", "4c", 0.4917, 0.25, 0.587], ["O", "8d", 0.0843, 0.0308, 0.3464]], "relaxed_in": "r²SCAN", "starting_structure": "a calculated one from the Alexandria database"}, "values": {"refractive_index_at_long_wavelengths": 2.61, "electronic_permittivity": 6.8, "refractive_index_at_589_nm": 2.8, "refractive_index_at_589_nm_by_polarisation": {"along a": 2.86, "along b": 2.88, "along c": 2.64}, "birefringence_at_long_wavelengths": 0.186, "birefringence_at_589_nm": 0.235, "abbe_number": null, "onset_of_direct_absorption_at_1_per_μm_eV": 2.66, "onset_above_band_gap_eV": 0.63, "onset_of_direct_absorption_at_10_per_μm_eV": 3.15, "direct_absorption_at_589_nm_per_μm": 0.013, "efficiency_of_an_ideal_solar_cell_0.5_μm_thick_by_direct_absorption_percent": 9.0}, "ground_state": {"method": "r²SCAN", "program": "dft", "energy_above_hull_meV_per_atom": 53, "magnetic_order": "none"}, "notes_on_the_results": {"notes": ["Every transition is moved up by 0.50 eV, which without the coupling would make the least direct gap 2.41 eV, as in HSE06. The coupling narrows r²SCAN's least direct gap by 0.39 eV, to 1.52 eV, which the shift makes 2.02 eV. It narrows r²SCAN's band gap by 0.39 eV, and the same change turns the 2.41 eV in HSE06 into 2.02 eV.", "Direct absorption that is under 1 per μm, but can still matter in a thick piece, begins at the least direct gap of 2.02 eV.", "Some polarisation reaches 1 per μm at 2.48 eV, and at 2.82 eV all of them do, a spread of 0.34 eV. By axis, it is first reached at 2.82 eV along a, 2.64 eV along b and 2.48 eV along c. In between, the strongest absorption falls back to 1.4 per μm, at 2.68 eV.", "Up to 9 eV, the mean ε₂, smoothed, has a peak of 8.4 at 5.4 eV.", "Light of 589 nm lies above the direct gap, so the index there is the real part of a complex one, which we haven't tested and which can change fast with the wavelength. The mean index rises by 0.1909 from 656 to 486 nm, for an Abbe number of 9.4, which doesn't count, since the crystal absorbs at or near those wavelengths.", "Sunlight (AM1.5G) offers 14.1 mA/cm² above the band gap of 2.02 eV, of which a film 500 nm thick on a mirror, with no reflection at its front, absorbs 5.8. With only the radiative loss of a perfect absorber with that gap, a film's efficiency would be 9.0%.", "Without the coupling, by the same functional and shift, absorption would reach 1 per μm at 3.10 eV, which is 0.69 eV above its band gap of 2.41 eV; the spread between polarisations would be 0.31 eV; the index at 589 nm would be 2.66; a film's efficiency would be 3.9%.", "The remaining notes are on the crystal's structure and ground state.", "The ground state's band edges weren't searched for again with spin–orbit coupling, so its gap with that may be too wide."]}, "run_times": {"this_property": ["r²SCAN single point (32 atoms, 24 k-points): 18 s on 4 vCPUs (AMD EPYC).", "HSE06 single point with band energies (32 atoms, 24 k-points, bands at 1 k-point): 36 s on 16 vCPUs (AMD EPYC).", "r²SCAN+SOC single point with band energies (32 atoms, 24 k-points, with a search for the band edges over many further k-points): 66 s on 16 vCPUs (Intel Xeon).", "r²SCAN+SOC single point with independent-particle optics (32 atoms, 32 k-points, 864-point k-mesh for the optics, 226 empty bands): 83 min on 32 vCPUs (AMD EPYC).", "r²SCAN single point with independent-particle optics (32 atoms, 32 k-points, 864-point k-mesh for the optics, 113 empty bands): 10 min on 16 vCPUs (Intel Xeon).", "r²SCAN single point with independent-particle optics (32 atoms, 36 k-points, 113 empty bands): 14 min on 4 vCPUs (AMD EPYC).", "Together these used 48 vCPU-hours."]}}